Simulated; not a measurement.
{"formula": "Sr2Cu2S3", "space_group": "C2/m", "property": "surface energy and band edges", "of": {"face": "(2 0 -1)", "termination": "Cu, with S at 0.90 Å beneath it as cut"}, "method": {"name": "r²SCAN on a slab, with HSE06 for the band edges that are marked so", "program": "dft", "known_error": "In our tests on ten faces, ionisation energies were on average 0.4 eV off in HSE06 and 0.8 in r²SCAN, and up to 1.1 and 1.7 too low (MgO), and seven faces' affinities 0.3 and 0.4 eV off on average, and up to 0.9 and 1.2; the surface energy is untested."}, "notes": ["The cut isn't flat, but goes round some atoms.", "The cut breaks 6.4 Cu–S (2.32 Å) and 6.4 Sr–S (3.08 Å) bonds per nm², for the two new faces together.", "The slab is bare and stoichiometric. A learned potential (PET-OMat) chose its cut and starting positions, from which r²SCAN relaxed it, with its middle held. A reconstruction may have been missed.", "The remaining notes are on the crystal's structure and ground state.", "r²SCAN puts Cu's and Ag's filled d levels too high, so such a compound's gap is typically 0.6 to 1.1 eV too narrow, and can close."], "values": {"surface_energy_J_per_m2": 0.48, "ionisation_energy_eV": 4.33, "electron_affinity_eV": 3.29, "ionisation_energy_hse06_eV": 4.87, "electron_affinity_hse06_eV": 3.02, "gap_at_face_eV": 1.04, "tensile_surface_stress_averaged_over_directions_N_per_m": -0.1, "outer_atoms_move_out_from_slab_middle_A": {"Cu": -0.55}}, "structure": {"cell": {"a": 13.394, "b": 4.05, "c": 6.019, "beta": 105.86}, "sites": [["Sr", "4i", 0.3439, 0, 0.7997], ["Cu", "4i", 0.0948, 0, 0.7292], ["S", "2a", 0, 0, 0], ["S", "4i", 0.3328, 0, 0.3038]], "relaxed_in": "r²SCAN", "starting_structure": "a calculated one from the Alexandria database", "slab": {"atoms": 28, "thickness_A": 20.2, "surface_cell": {"a": 4.05, "b": 7.95, "gamma": 75.2}}}, "ground_state": {"method": "r²SCAN", "program": "dft", "energy_above_hull_meV_per_atom": 64, "magnetic_order": "none"}, "run_times": {"this_property": ["The learned potential PET-OMat, first guess at the structure, which DFT may not use (7 atoms): 13 s on 4 vCPUs (AMD EPYC).", "The learned potential PET-OMat, screening and relaxations of candidate slabs, 3 runs (at most 128 atoms): from 22 s (1 face) to 3.5 min (14 faces) on 16 vCPUs, summing to 4.5 min.", "r²SCAN relaxation in a fixed cell, 6 runs (cell with vacuum): from 11 s (21 atoms, 16 k-points, 4 steps) to 22 s (28 atoms, 6 k-points, 5 steps) on 16 vCPUs (AMD EPYC), summing to 92 s.", "r²SCAN single point, 2 runs (12 k-points, cell with vacuum): 11 s (28 atoms) and 15 s (42 atoms) on 16 vCPUs (AMD EPYC).", "r²SCAN single point, 10 runs: from 9 s (7 atoms, 108 k-points) to 73 s (28 atoms, 15 k-points, cell with vacuum) on 4 vCPUs (Intel Xeon), summing to 5.3 min.", "r²SCAN single point with band energies, 3 runs (cell with vacuum): from 23 s to 64 s (both of those: 28 atoms, 15 k-points, bands at 32 k-points) on 16 vCPUs, summing to 2.3 min.", "r²SCAN single point with band energies, 2 runs (7 atoms, bands at 1 k-point): 6 s (48 k-points) and 9 s (135 k-points) on 4 vCPUs (Intel Xeon).", "HSE06 single point with band energies (7 atoms, 135 k-points, bands at 7 k-points): 15 s on 16 vCPUs (AMD EPYC).", "HSE06 single point, 3 runs (cell with vacuum): from 21 s (21 atoms, 9 k-points) to 28 s (28 atoms, 4 k-points) on 16 vCPUs (AMD EPYC), summing to 70 s.", "Together these used 3.1 vCPU-hours.", "These runs were for 3 cuts of its faces together."]}}